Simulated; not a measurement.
{"formula": "CeFeRhSi2", "space_group": "I-4m2", "property": "electric field gradients and quadrupole couplings", "method": {"name": "r²SCAN", "program": "dft", "known_error": "These runs use the DFT code's usual PAW data, as the ground state did."}, "notes": ["The gradients are for atoms at rest. Vzz is the tensor's principal value of largest size.", "Spin–orbit coupling is left out, which can move the gradients at and beside Ce. In our tests it moved some heavy elements' by next to nothing, and Bi's in Bi₂Se₃ by over half.", "The remaining notes are on the crystal's structure and ground state.", "r²SCAN leaves the 4f electron of trivalent Ce at the Fermi level, which can make an insulator a metal. A partly filled 4f shell has several states in r²SCAN, and a calculation can end in one that is up to 0.1 eV per atom above the lowest. r²SCAN puts the magnetic metals Cr, Fe and Co too low in energy beside many of their compounds, so one that has been made can seem unstable, most of all where that element is among its competing phases.", "r²SCAN can give a metal moments that are too large, or that the real one lacks, and can choose the wrong order."], "caution": "Some of these results are doubtful; see the notes after them.", "structure": {"cell": {"a": 4.081, "c": 9.849}, "sites": [["Ce", "2a", 0, 0, 0], ["Fe", "2c", 0, 0.5, 0.25], ["Rh", "2d", 0, 0.5, 0.75], ["Si", "4e", 0, 0, 0.3699]], "relaxed_in": "r²SCAN", "starting_structure": "a calculated one, made by putting other elements into a structure from the Materials Project or the Crystallography Open Database and relaxing it with the learned potential PET-OMat"}, "values": {"sites": {"Ce": {"Vzz_1e21_V_per_m2": null}, "Fe": {"Vzz_1e21_V_per_m2": 0.69, "asymmetry": 0.38, "Vzz_axis": "at 34° to its shortest bond (to Si)"}, "Rh": {"Vzz_1e21_V_per_m2": -0.43, "asymmetry": 0.56}, "Si": {"Vzz_1e21_V_per_m2": 2.46, "asymmetry": 0.35}}}, "ground_state": {"method": "r²SCAN", "program": "dft", "energy_above_hull_meV_per_atom": 15, "magnetic_order": "antiferromagnetic"}, "notes_on_the_results": {"notes": ["In 10²¹ V/m², Vzz comes out as −7.92 (asymmetry 0.02) at Ce. That isn't given as a value, since the f shell may be partly filled, and this calculation can't be relied on for which of its orbitals are filled.", "By Löwdin's projections in the DFT code, Fe's d orbitals hold 6.94 electrons, and dxy + dx²−y² − (dxz + dyz)/2 − dz² is 0.00, with z along the axis of Vzz. These counts move charge from anions to cations, so they compare only between sites with like neighbours, and to about 0.03 electron. A positive imbalance makes Vzz more positive, but uneven p orbitals, which aren't counted, often outweigh it.", "At Rh and Si, a coarser mesh of k-points may change the gradient by up to a quarter, or by 0.04 × 10²¹ V/m² where it is small.", "The gradients are those of the magnetic state, whose order, uneven filling of the orbitals or slight distortion can give a site a gradient or an asymmetry that the structure's symmetry forbids. Where it makes a site's atoms differ, the largest is given. Vzz runs from +2.28 to +2.46 at Si.", "The remaining notes are on the crystal's structure and ground state.", "In its magnetic order, a distortion strains the crystal by up to 0.3% and shifts atoms by up to 0.02 Å, which is averaged out in the structure that is given."]}, "run_times": {"this_property": ["r²SCAN single point with electric field gradients (10 atoms, 2,800 k-points, spin-polarised): 4.8 min on 16 vCPUs (Intel Xeon).", "r²SCAN single point with electric field gradients on a coarser k-mesh as a check (10 atoms, 1,152 k-points, spin-polarised): 3.0 min on 16 vCPUs (Intel Xeon).", "r²SCAN single point (10 atoms, 576 k-points, spin-polarised): 17 min on 16 vCPUs (Intel Xeon).", "Together these used 6.5 vCPU-hours."]}}